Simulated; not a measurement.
{"formula": "LaScNi2As2", "space_group": "P-3m1", "property": "plasma frequency and Fermi velocity", "method": {"name": "r²SCAN", "program": "The DFT code and BoltzTraP2 26.3.1", "known_error": "In our tests on 28 metals, its plasma frequencies missed the measured ones by 13% in the median and were mostly too high, most of all in the magnets Fe and FeSn, at 1.7 and 2.6 times the measured."}, "notes": ["BoltzTraP2 interpolated the bands from 234 irreducible k-points. The sums over the Fermi surface are at 300 K, without spin–orbit coupling. The plasma frequency is Drude's, unscreened. All electrons are taken to have one mean free path λ, which isn't calculated. Correlations that make electrons heavier are left out."], "structure": {"cell": {"a": 4.08, "c": 7.477}, "sites": [["La", "1a", 0, 0, 0], ["Sc", "1b", 0, 0, 0.5], ["Ni", "2d", "1/3", "2/3", 0.2965], ["As", "2d", "1/3", "2/3", 0.7238]], "relaxed_in": "r²SCAN", "starting_structure": "a calculated one from the Alexandria database"}, "values": {"plasma_frequency_eV": 2.6, "rms_fermi_velocity_1e5_m_per_s": 4.14, "resistivity_times_mean_free_path_1e-16_ohm_m2": 32.2, "lowest_plasma_frequency_eV": 2.55, "highest_plasma_frequency_eV": 2.7, "resistivity_times_mean_free_path_along_best_axis_1e-16_ohm_m2": 27.6, "resistivity_times_mean_free_path_along_worst_axis_1e-16_ohm_m2": 35.0}, "ground_state": {"method": "r²SCAN", "program": "dft", "energy_above_hull_meV_per_atom": 47, "magnetic_order": "none"}, "notes_on_the_results": {"notes": ["The plasma frequency is 2.55 eV in the ab plane and 2.70 along c, with a root mean square of 2.60. On their own k-mesh, these sums have 0.27 states per eV and atom at the Fermi level.", "The resistivity times λ is 35.0 × 10⁻¹⁶ Ω m² in the ab plane and 27.6 along c, with a harmonic mean of 32.2."]}, "run_times": {"this_property": ["r²SCAN single point with band energies, 2 runs (6 atoms, 450 k-points): 11 s (bands at 101 k-points) and 18 s (bands at 234 k-points) on 4 vCPUs (AMD EPYC).", "r²SCAN single point with band energies (6 atoms, 450 k-points, bands at 320 k-points): 8 s on 16 vCPUs (AMD EPYC).", "BoltzTraP2, band interpolation and Boltzmann transport, 2 runs (6 atoms): 5 s (5 bands, 101 irreducible k-points) and 5 s (6 bands, 234 irreducible k-points) on 4 vCPUs (AMD EPYC).", "Together these used 4.7 vCPU-minutes."]}}